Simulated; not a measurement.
{"film": "amorphous Ga–Zn oxide (Ga:Zn = 1:1)", "defect": "one Cl in place of an O", "series": "Cl atoms in place of O in amorphous Ga–Zn oxide (Ga:Zn = 1:1), from site to site", "method": "Plane-wave PAW DFT in our DFT code, at the one k-point (¼, ¼, ¼) and at the film's own fixed lattice. r²SCAN found the structures, with the middle of a smooth cutoff at 330 eV in the searches and then at 540 eV. HSE06, DD-PBE0 and HISS are single points at those structures, at 510 eV. DD-PBE0 has 1/ε∞ = 0.306 of exact exchange, by the film's calculated ε∞, and HISS is a double range-separated hybrid. An even number of electrons was relaxed without spin, and then tested for a lower magnetic state in r²SCAN, but not in the hybrids. \"HSE06, relaxed\" is no single point, but has each structure converged again in HSE06. At each charge DFT relaxed starting structures about the site. Where a first round of those gave a form of the wanted sort, with an even number of electrons, a learned potential proposed more. The lowest form of that sort was taken, which needn't be the lowest in the cell. Where hops were searched, it then settled, step by step, into any lower minimum that it reaches with its charge kept, either over less than 0.2 eV or, if that minimum is no hop away, by a way no higher than its lowest hop. The film wasn't annealed about it. At +1 it's the ion Cl⁻ at the chosen O's site, or within 2.5 Å of it. At −1, r²SCAN searched for a form that traps two further electrons on metals, of which one lies within 4.2 Å of that site or of the ion. Where there is none, or the level (+1/−1) lies over the conduction edge, it's a shallow donor as far as this search shows, and any such trap is at most metastable. Its starts had the ion at or beside its site, so that form and level are for an ion that has had no time to diffuse away. Parting into a neutral vacancy and a distant ion is often lower, and is estimated apart, where both were calculated. That adds the vacancy's formation energy to that of the added ion that is its cell's lowest in r²SCAN, with no interaction or barrier. Charge 0 wasn't searched, since all three traps of one electron that we tested gave it to the band in a larger cell. A formation energy has the Fermi level at the same method's conduction edge, counts Cl from ½Cl₂ and O from ½O₂ at rest, and has Kumagai and Oba's correction for a charge's images. A level (q/q′) is the Fermi level at which those charges' lowest forms tie. Unless they say otherwise, levels are counted from the same method's conduction edge in the perfect cell, with its atoms at rest, so a positive one is in the band. The valence edge is that cell's highest filled level, and a level under it means that the holes would rather be in the band. Two charges' forms may lie at different places, and what is calculated from both then includes the energy of that move. The edges are from a 2×2×2 mesh through Γ. Electrons that spread over more than a quarter of the atoms are the band's, and give no value. Atoms' charges and spins, lengths and harmonic wavenumbers are r²SCAN's, the last with all but the defect's own atoms held. A free energy adds the ideal gases, those atoms' modes and an O₂'s spin states, less the chosen O's three modes for each O of the film that those atoms include or replace, and no other change in the film's vibrations or edges. To see whether the glass itself had relaxed, each of r²SCAN's forms was undone and relaxed, which can miss a gain. A form one hop away wasn't, and may include one. It's the end of a hop that was recorded, and others may end lower. In, Ga and Zn count as bonded to O, F or N within 2.65, 2.35 and 2.5 Å, and to Cl within 0.35 more. Two anions are bonded within 2.1 Å, or 2.3 with Cl. A metal's count of O leaves out an added O₂. Its bond to O is broken or made if it passes that length by 0.15 Å on both sides. Coordinates are in Å from the middle of the defect's anions, or from the O that has most of a lone hole, as are a form's distances to the chosen site and to other forms. The film's change leaves out any atom that is added or taken out, with its bonds.", "film's_making": "The film is modelled by 8 cubic, periodic and stoichiometric cells of 162 atoms, with no surface and no hydrogen of their own. A learned potential cooled each from a melt, at 10 K/ps from 1,900 to 700 K, at no pressure. r²SCAN relaxed the cells to zero pressure, though a cube keeps a shear stress of about 1 GPa, and aged them: it put a vacancy (neutral, and +2) or a proton at each O, or a hydride beside each metal atom, relaxed, undid that and relaxed again, and kept any form that was over 0.04 eV lower with no O–O or metal–metal bond. A wider search can still find lower ones. A sputtered or ALD film isn't made so, and its structure may differ.", "known_errors": "At 30 sites of ten such defects in three compositions, r²SCAN's search was repeated with up to twice the starts and other random shakes. Of their 55 forms, 51 kept their energy within 0.05 eV. The other four differed by 0.3 to 0.5 eV (20 to 35% of r²SCAN's mean gap), two each way, so a search can miss a lower form. The two that fell were among the five traps beside F or Cl, so the level (+1/−1) may well be too high, there by 0.15 eV. In cells four times as large, relaxed again in r²SCAN at the lower cutoff and with no new search, 55 formation energies moved by 0.13 eV, and 39 levels by 0.12 (root mean squares; both about 9% of that gap). Those of charged added O, of two holes and of two trapped electrons moved by up to 0.5. At the same structures, 16 r²SCAN levels differed in VASP by 0.04 eV, and 47 formation energies by 0.08 (root mean squares; 3 and 6% of that gap). At 15 sites this defect's formation energy at +1 was higher there, by 0.13 eV (9%) on average, for a reason that we haven't traced. From each method's conduction edge, 27 two-electron levels of added O, and of N, F or Cl in an O's place, lay on average 0.60 eV higher in r²SCAN than in the RPA with G₀W₀'s edge, and 0.42 higher in HSE06 (20 and 14% of G₀W₀'s gap). DD-PBE0's and HISS's differed from the RPA's by 2 and 4% of it (root mean squares).", "lab_check": "No energy or level of this defect in an amorphous film was compared with a measurement, so those and their trends with composition are unchecked. In crystals, the enthalpies of making ZnCl₂, GaCl₃ and InCl₃ from their metals' oxides and Cl₂, with O₂ given off, were compared with measured ones, at 298 K and with r²SCAN's harmonic modes. HSE06's were 0.06 eV off for each Cl (a root mean square; 25% of these small enthalpies), within our bar of 0.2 eV, r²SCAN's 28%, DD-PBE0's 24% and HISS's 9%. HSE06's changes between metals were off by 12% of the measured changes, within our bar of 50%. None has dispersion, which would lower these open crystals, so errors may cancel there. HSE06's gap of amorphous InGaZnO₄ is 21% under measured ones, and DD-PBE0's and HISS's are 8 to 9% over.", "cell": {"atoms": "Ga36 Zn36 O90", "side_Å": 12.53, "film's_density_g/cm³": 5.17}, "site": "cell 2, site 115 (Ga2Zn), an O that was chosen at random, apart from its cell's others", "that_O_in_the_perfect_film": {"its_metals_(and_how_many_O_each_has)": "Ga at 1.86 Å (4 O), Ga at 1.87 Å (4 O), Zn at 1.93 Å (4 O)", "Bader_charge_e": -1.33, "electron's_potential_energy_over_the_mean_at_O_eV": -0.34, "atoms_within_3.5_Å_of_it_xyz": "O 0.00 0.00 0.00; Ga 1.56 0.58 0.83; Ga 0.16 0.11 -1.86; Zn -1.25 -1.12 0.95; O 2.59 0.92 -0.58; O 1.06 1.97 1.95; O 2.14 -0.88 1.89; O -1.45 -0.36 -2.61; O 1.32 -1.17 -2.51; O -0.43 -2.84 1.45; O 0.60 1.68 -2.68; O -2.64 -1.86 -0.19; O -1.94 -0.26 2.60; Ga 1.43 -2.62 1.39; Zn -0.62 1.54 2.86"}, "cell's_gap_eV": {"r²SCAN": 1.89, "HSE06": 3.14, "DD-PBE0": 4.41, "HISS": 4.07, "HSE06, relaxed": 3.17}, "calculated_static_permittivity_in_the_correction": 10.8, "charges": [{"charge": "+1", "starting_structures": "21", "it_is": "a chloride ion", "its_anions": [{"atom": "Cl", "its_metals_(and_how_many_O_each_has)": "Zn at 2.30 Å (3 O), Ga at 2.56 Å (4 O), Zn at 2.77 Å (4 O)", "Bader_charge_e": -0.66}], "from_the_chosen_site_Å": 1.23, "film's_change": {"furthest_move": "O by 0.91 Å", "move_over_0.5_Å": "2 O, 1 Ga and 1 Zn", "bonds_broken": "3 Zn–O", "bonds_made": "2 Ga–O and 2 Zn–O"}, "atoms_within_3.5_Å_xyz": "Cl 0.00 0.00 0.00; Zn -0.45 -2.05 0.95; Ga 1.30 -0.54 -2.14; Zn 0.30 0.72 2.66; O 2.76 -0.13 -0.97; O 1.91 1.43 1.75; O -0.36 -1.08 -2.77; O -1.07 -1.10 2.57; Ga 2.91 0.16 0.78; Zn -1.59 0.42 -2.55; O -1.05 2.18 -2.07; O -1.73 -2.72 -0.33; O -1.50 1.50 2.48; O -3.24 -0.18 0.53; Ga -2.52 0.03 2.19", "its_own_atoms'_wavenumbers_cm⁻¹": [249, 197, 158], "formation_energy_eV": {"r²SCAN": 1.52, "HSE06": 1.89, "DD-PBE0": 2.37, "HISS": 2.33, "HSE06, relaxed": 1.89}, "of_which_the_images'_correction_in_r²SCAN_eV": 0.1, "to_add_for_a_free_energy_eV": {"against": "1 bar of Cl₂ and 0.2 bar of O₂", "100 °C": -0.05}}, {"charge": "−1", "starting_structures": "40, of which 21 shared their charge with a band, or had no bond to hold it", "it_is": "a chloride ion, with two electrons trapped near it", "its_anions": [{"atom": "Cl", "its_metals_(and_how_many_O_each_has)": "Zn at 2.52 Å (4 O), Zn at 2.72 Å (3 O)", "Bader_charge_e": -0.72}], "trapped_electrons": {"of_the_highest_filled_level": "Ga with 3 O has 20% (and gains 0.71 e), Zn with 3 O has 19% (and gains 0.42 e)", "closest_of_those_metals": "Ga–Zn at 2.43 Å, against 3.29 in the perfect film"}, "from_the_chosen_site_Å": 2.11, "film's_change": {"furthest_move": "O by 1.05 Å", "move_over_0.5_Å": "1 O and 1 Ga", "bonds_broken": "1 Zn–O", "bonds_made": "1 Ga–O and 1 Zn–O"}, "atoms_within_3.5_Å_xyz": "Cl 0.00 0.00 0.00; Zn -0.96 -0.26 -2.32; Zn 0.47 -2.46 1.06; O -0.70 1.63 -2.18; Zn 0.87 0.03 2.83; Zn -1.17 2.67 -0.60; Ga 2.55 -1.20 1.02; O -0.95 0.83 2.77; O -2.82 -0.90 0.73; Ga 1.91 -1.24 -2.04; Ga -1.95 -0.61 2.30; O 0.04 2.94 0.93; O 0.25 -1.78 -2.57; O 2.56 0.50 1.93; O -0.55 -1.79 2.68; O 3.14 -0.82 -0.68; Zn 1.92 2.67 0.70; O -1.01 -3.23 -0.08; O -2.68 -1.31 -1.79", "its_own_atoms'_wavenumbers_cm⁻¹": [217, 164, 134], "trapped_electrons'_Kohn–Sham_level_from_the_conduction_edge_eV": {"r²SCAN": -0.47, "HSE06": -1.15, "DD-PBE0": -2.24, "HISS": -1.71, "HSE06, relaxed": -1.17}, "formation_energy_eV": {"r²SCAN": 2.6, "HSE06": 2.47, "DD-PBE0": 1.97, "HISS": 2.37, "HSE06, relaxed": 2.45}, "of_which_the_images'_correction_in_r²SCAN_eV": 0.14, "to_add_for_a_free_energy_eV": {"against": "1 bar of Cl₂ and 0.2 bar of O₂"}}], "between_the_charges'_forms_in_r²SCAN_Å": {"+1 and −1": 0.9}, "levels_from_the_conduction_edge_eV": {"(+1/−1)": {"r²SCAN": 0.54, "HSE06": 0.29, "DD-PBE0": -0.2, "HISS": 0.02, "HSE06, relaxed": 0.28}}, "stablest_of_these_charges_at_the_conduction_edge,_before_any_hop": {"r²SCAN": "+1", "HSE06": "+1", "DD-PBE0": "−1", "HISS": "+1", "HSE06, relaxed": "+1"}, "those_methods_agree_on_it": false, "formation_energy_of_this_site's_bare_vacancy,_before_any_settling_elsewhere,_by_charge_eV": {"+2": {"r²SCAN": 4.17, "HSE06": 4.47, "DD-PBE0": 5.54, "HISS": 5.42, "HSE06, relaxed": 4.49}, "0": {"r²SCAN": 3.38, "HSE06": 3.17, "DD-PBE0": 3.25, "HISS": 3.52, "HSE06, relaxed": 3.16}}, "energy_of_filling_it_from_½Cl₂,_with_electrons_at_the_conduction_edge_eV": {"from charge 0 to +1": {"r²SCAN": -1.86, "HSE06": -1.28, "DD-PBE0": -0.88, "HISS": -1.19, "HSE06, relaxed": -1.27}, "from charge +2 to +1": {"r²SCAN": -2.65, "HSE06": -2.58, "DD-PBE0": -3.17, "HISS": -3.09, "HSE06, relaxed": -2.6}}, "if_it_parts_into_that_vacancy_and_a_distant_ion": {"added_ions_compared_in_this_cell": 1, "formation_energy_of_the_lowest_at_−1_eV": {"r²SCAN": -2.12, "HSE06": -2.12, "DD-PBE0": -2.79, "HISS": -2.82, "HSE06, relaxed": -2.14}, "its_sum_with_the_neutral_vacancy's_eV": {"r²SCAN": 1.26, "HSE06": 1.05, "DD-PBE0": 0.45, "HISS": 0.71, "HSE06, relaxed": 1.02}, "that_sum_over_the_searched_form_at_−1_eV": {"r²SCAN": -1.35, "HSE06": -1.42, "DD-PBE0": -1.51, "HISS": -1.67, "HSE06, relaxed": -1.42}, "level_(+1/−1)_with_that_sum,_from_the_conduction_edge_eV": {"r²SCAN": -0.13, "HSE06": -0.42, "DD-PBE0": -0.96, "HISS": -0.81, "HSE06, relaxed": -0.44}}, "notes": ["At charge −1, in r²SCAN, the highest filled level lies within 0.55 eV of the conduction edge, so in a larger cell the band may take its electrons.", "At charge −1 the ion lies 2.1 Å from its site, so that form may be better seen as an added ion near a neutral vacancy.", "In r²SCAN, HSE06, HISS and relaxed HSE06 it's a shallow donor here, unless the ion can leave its site behind, and this form at −1 is at most metastable."], "note_on_the_runs": "A run of rough relaxations has up to four, with the time of all and the steps of the longest.", "run_times": ["rough r²SCAN relaxations of a search, in our DFT code, 34 runs (162 atoms): 124 to 3,522 s each on 4 vCPUs (AMD EPYC, Intel Xeon).", "relaxations with a learned potential, and not DFT (162 atoms): 7 s on one shared H100.", "r²SCAN relaxation and single point, in our DFT code, 3 runs (162 atoms): 170 to 387 s each on 8 vCPUs (AMD EPYC, Intel Xeon).", "single points in HSE06, DD-PBE0, HISS, with the search for lower states, in our DFT code, 3 runs (162 atoms): 37 to 49 s each on one H100.", "HSE06 relaxation and single point, in our DFT code, 3 runs (162 atoms): 21 to 24 s each on one H100.", "r²SCAN force constants by finite differences, in our DFT code, 3 runs (162 atoms): 264 to 612 s each on 8 vCPUs (Intel Xeon).", "the molecule Cl₂ in each method, with its modes, in our DFT code (2 atoms): 325 s on 8 vCPUs (Intel Xeon).", "the molecule O₂ in each method, in our DFT code (2 atoms): 79 s on one H200.", "single points in r²SCAN, HSE06, DD-PBE0, HISS, with the search for lower states, in our DFT code (162 atoms): 104 s on one H100.", "single points in HSE06, with the search for lower states, in our DFT code (162 atoms): 36 s on one H100."]}